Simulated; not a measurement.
{"what": "the O 1s and Si 2p XPS lines at a defect", "defect": "interstitial O", "place": "0.8 Å into the Si from interface 1, the upper (001) face of Si under SiO₂", "stack": "HfO₂/SiO₂ on Si(001)", "series": ["XPS lines: interstitial O in a stack of HfO₂/SiO₂ on Si(001), by its depth at interface 1, the upper (001) face of Si under SiO₂"], "model": "The clean cell has 289 atoms and is 10.9 × 10.9 Å in the plane. It repeats 16 Å of Si, 6 Å of amorphous SiO₂, 10 Å of amorphous HfO₂ and 6 Å of amorphous SiO₂, with no vacuum. The cell is a periodic stack of 16 Å of Si(001), at its own r²SCAN lattice in the plane, and 10 Å of amorphous HfO₂, of about 9.5 g/cm³, with 6 Å of amorphous SiO₂ between them on each side. The channel's two faces have 24 Si–O and 4 Si–H bonds, and 2 Si–Si between their own atoms. The film has just enough oxygen to close every shell. The learned potentials NEP89 and PET-MAD melted the film and cooled it over about 160 ps, with restraints that kept the faces' chosen bonds, the layers and a small dipole, and kept it from crystallising. It was chosen from several such quenches for a clean gap and a weak field in the channel, in r²SCAN. r²SCAN made and undid 24 defects in it, to let it settle, and relaxed its atoms and its period. A real interface has many local structures, and this is only one model.", "method": "XPS binding energies by ΔSCF in VASP 6.6.1, with plane waves to 420 eV and PAW potentials, in the screened hybrid HSE06, the meta-GGA r²SCAN and the GGA PBEsol, each self-consistent. A binding energy is the total energy with one core electron taken from one atom, less the ground state's, with the atoms held. The valence electrons relax about the hole. The hole is spherical and has no spin, and the other core electrons are frozen, so there are no multiplets, spin–orbit splittings, satellites or widths. The structures were relaxed beforehand in our DFT code's HSE06. The runs have the one k-point (¼, ¼, ¼). The electron leaves the cell, and the hole's periodic images are removed by this study's own solution of Komsa and Pasquarello's model, with the layers' calculated optical permittivities. That leaves a lone hole at its nearest interface, with the thick layer on each side going on for ever, and with any layer of under 8.5 Å between them as it is. No layer has free carriers. The defect has the lowest form that a search found near its site, from starts that were built by rule or proposed by learned potentials. It's named as it was built, and its bonds show what it became. Only a few of the added and near atoms have a hole. Most near ones were picked for a bond to an added atom or for the largest change of their potential in our DFT code, so they aren't typical. Each charge has the spin that a search for lower electronic states found in our DFT code, and keeps it with the hole. Of the charges that stayed at the defect, those given are up to three that HSE06 has lowest as the Fermi level crosses the gap of Si, with the one at its top, and the neutral one of a bare O vacancy. None under −4 was tried, and those over +4 only for some impurities and added protons. The defect's own images are removed by that model too, with static permittivities, and its cell is lined up with the clean stack at the far atoms. The PAW files are H, Hf_sv_GW, O and Si_GW. VASP's warning from BRMIX comes once, as a charged cell's run starts from neutral atoms' densities, and is harmless there. Where mixing didn't settle, a run went on by direct minimisation, and any error from FEXCP is that first try's.", "known_errors": "Against measurements, this study's HSE06 values (r²SCAN's at metals) were off on average by 0.32 eV (28.4%) in 55 shifts of atoms at interfaces or defects (with the right sign in 50 of the 51 of 0.3 eV or more), 0.33 eV (12.1%) in 16 shifts between layers (with the right sign in 16 of the 16 of 0.3 eV or more) and 0.42 eV (42% of a typical shift of 1 eV) in 38 lines counted from another element's or from a metal's Fermi level. Our marks are 25% with nine right signs in ten for each of the first two groups, and 0.5 eV for the third. By those, the first misses. Without GeO₂'s values, whose miss led us to change Ge's PAW file, the first group was 0.29 eV (26.6%) off, and the first misses. 49 more measured values have no calculated one. A measured peak's assignment to a bonding is itself often inferred, and some were measured on another shell, as Ga's and Ge's 3d. Of the shifts in the first two groups, O's 12 were 0.50 eV (32.1%) off; Si's 36 were 0.20 eV (10.8%) off. As a test of the frozen core, HSE06's shifts between gas molecules were set against all-electron ΔSCF in PySCF: O 1s was, on average over 15 shifts, 0.02 eV (1%) off; Si 2p was, on average over 5 shifts, 0.26 eV (12%) too large. In r²SCAN, a cell of twice the area moved six shifts in three clean stacks by up to 0.04 eV (4% of a shift of 1 eV), and a 4 × 4 mesh of k-points by up to 0.01. A shift between two layers includes this model's interface dipole. Its error can only be judged from the band offsets, which have the functional's own error too. In our DFT code's HSE06 its barrier for holes from Si into amorphous SiO₂, as a mean over its interfaces, is 0.61 eV (14%) under the median of 4 laboratories' measurements. In our DFT code's HSE06 its barrier for holes from amorphous HfO₂ into amorphous SiO₂, as a mean over its interfaces, is 0.54 eV (53%) under the median of 2 laboratories' measurements. Over this study's defects the size checks average 0.02, 0.03 and 0.07 eV at charges 0, ±1 and ±2 (about 9, 3 and 6% of the initial-state changes), though far-reaching forms have none. At ±3 and ±4, where few have one, the correction for the defect's images averages 0.4 eV (25%). No higher charge has one, so those are the least sure. ", "notes": ["With the defect in charge 0, the added atom has displaced one of the stack's own, which leaves O105 or O164 as the interstitial, and the place and centre given are O105's.", "With the defect in charge −2, the added atom has displaced one of the stack's own, which leaves O105 or O164 as the interstitial, and the place and centre given are O164's; O289 lies 2.6 Å from its own site in the clean stack; 7 bonds beyond the defect's own atoms have formed or broken, so the changes include a rearrangement of the stack.", "A hole and its periodic images can pull an empty level under the filled ones, and the lowest state then has electrons in that level, which sudden photoemission need not put there. Where that happened or was likely, or the run didn't settle, the value is instead that of the state which direct minimisation reaches from the ground state's orbitals, with no empty bands, of which VASP warns. That is so in PBEsol for O212 in the clean stack and O142 in the clean stack, and in r²SCAN and PBEsol for O247 in the clean stack."], "conventions": "A shift is positive where the binding energy is higher, and counts from a layer's mean line in the clean stack: O 1s from that of the amorphous SiO₂ between interfaces 1 and 2 and Si 2p from that of the Si. A mean line is that of the layer's regular inner atoms, with their mean initial state and the mean screening of up to three of them. A shift's initial-state part is that of the core's Kohn–Sham level in the ground state, and its final-state part is the rest, which comes from how the hole is screened. Each binding energy is calculated as a difference from the same line in a gas, and put on an absolute scale by the measured O 1s at 539.9 eV in H₂O (as given in Huang, J. Chem. Theory Comput., 20, 7990, 2024) and Si 2p at 107.3 eV in SiH₄ (as given in Ozaki, arXiv:1607.05544, 2016). A shift uses no measured value. The valence edge of Si is its bulk's, at the layer's middle in the clean stack, in each functional's own bands, and a crystal's includes spin–orbit coupling. Its distance from this cell's last filled level is our DFT code's, with r²SCAN's for PBEsol. A measurement from the Fermi level is higher by that level's height over the edge. An IAO charge is an atom's charge in our DFT code's intrinsic atomic orbitals, in HSE06, without the hole. Atoms keep their numbers in the clean stack. A depth counts from the plane that divides two layers, which an interface's own atoms can lie on either side of. Interface 1 is the upper (001) face of Si under SiO₂. Interface 2 is the first interface of SiO₂ with HfO₂. Interface 3 is the second interface of SiO₂ with HfO₂. Interface 4 is the lower (001) face of Si under SiO₂. Added atoms follow the last. A change is an atom's binding energy with the defect, less its own in the clean stack. Places in Å count from the defect's centre, with z across the layers.", "mean_lines_of_the_clean_stack": [{"line": "Si 2p", "layer": "Si", "inner_atoms": 64, "of_which_a_hole_counts_in_the_mean": 1, "shift_eV": "the zero", "Si 2p binding energy from the valence edge of Si, eV": {"HSE06": 99.13, "r²SCAN": 99.28, "PBEsol": 99.59}, "standard_deviation_of_their_initial_state_shifts_in_PBEsol_eV": 0.07, "slope_of_the_layer's_initial_state_shifts_along_z_in_PBEsol_eV_per_nm": 0.03, "part of the line that is screening by the other layers, in the continuum model, eV": 0.02}, {"line": "Si 2p", "layer": "amorphous SiO₂ between interfaces 1 and 2", "inner_atoms": 9, "of_which_a_hole_counts_in_the_mean": 3, "shift_eV": {"HSE06": 3.74, "r²SCAN": 3.83, "PBEsol": 3.45}, "Si 2p binding energy from the valence edge of Si, eV": {"HSE06": 102.87, "r²SCAN": 103.11, "PBEsol": 103.04}, "standard_deviation_of_their_initial_state_shifts_in_PBEsol_eV": 0.21, "slope_of_the_layer's_initial_state_shifts_along_z_in_PBEsol_eV_per_nm": -0.34, "part of the line that is screening by the other layers, in the continuum model, eV": -0.54}, {"line": "O 1s", "layer": "amorphous SiO₂ between interfaces 1 and 2", "inner_atoms": 14, "of_which_a_hole_counts_in_the_mean": 3, "shift_eV": "the zero", "O 1s binding energy from the valence edge of Si, eV": {"HSE06": 531.96, "r²SCAN": 532.28, "PBEsol": 532.44}, "standard_deviation_of_their_initial_state_shifts_in_PBEsol_eV": 0.16, "slope_of_the_layer's_initial_state_shifts_along_z_in_PBEsol_eV_per_nm": -0.34, "part of the line that is screening by the other layers, in the continuum model, eV": -0.54}, {"line": "O 1s", "layer": "amorphous HfO₂", "inner_atoms": 27, "of_which_a_hole_counts_in_the_mean": 3, "shift_eV": {"HSE06": -1.33, "r²SCAN": -1.4, "PBEsol": -1.32}, "O 1s binding energy from the valence edge of Si, eV": {"HSE06": 530.63, "r²SCAN": 530.88, "PBEsol": 531.12}, "standard_deviation_of_their_initial_state_shifts_in_PBEsol_eV": 0.23, "slope_of_the_layer's_initial_state_shifts_along_z_in_PBEsol_eV_per_nm": 0.02, "part of the line that is screening by the other layers, in the continuum model, eV": 0.01}, {"line": "Si 2p", "layer": "amorphous SiO₂ between interfaces 3 and 4", "inner_atoms": 8, "of_which_a_hole_counts_in_the_mean": 3, "shift_eV": {"HSE06": 3.92, "r²SCAN": 4.01, "PBEsol": 3.61}, "Si 2p binding energy from the valence edge of Si, eV": {"HSE06": 103.06, "r²SCAN": 103.29, "PBEsol": 103.2}, "standard_deviation_of_their_initial_state_shifts_in_PBEsol_eV": 0.54, "slope_of_the_layer's_initial_state_shifts_along_z_in_PBEsol_eV_per_nm": -0.11, "part of the line that is screening by the other layers, in the continuum model, eV": -0.56}, {"line": "O 1s", "layer": "amorphous SiO₂ between interfaces 3 and 4", "inner_atoms": 16, "of_which_a_hole_counts_in_the_mean": 3, "shift_eV": {"HSE06": 0.06, "r²SCAN": 0.05, "PBEsol": 0.03}, "O 1s binding energy from the valence edge of Si, eV": {"HSE06": 532.02, "r²SCAN": 532.33, "PBEsol": 532.47}, "standard_deviation_of_their_initial_state_shifts_in_PBEsol_eV": 0.33, "slope_of_the_layer's_initial_state_shifts_along_z_in_PBEsol_eV_per_nm": -0.11, "part of the line that is screening by the other layers, in the continuum model, eV": -0.53}], "the_same_atoms_in_the_clean_stack": [{"atom": "Si138", "place": "1.8 Å into the amorphous SiO₂ from interface 2", "bonds_angstrom": {"O289": 1.603, "O164": 1.606, "O262": 1.631, "O201": 1.635}, "iao_charge": 1.8, "Si 2p shift, eV": {"HSE06": 3.39, "r²SCAN": 3.48, "PBEsol": 3.12}, "parts_of_PBEsol's_shift_eV": {"initial_state": 1.12, "final_state": 2.0}}, {"atom": "O289", "place": "3.0 Å into the amorphous SiO₂ from interface 2", "bonds_angstrom": {"Si251": 1.599, "Si138": 1.603}, "bond_angles_degrees": [158], "iao_charge": -0.92, "O 1s shift, eV": {"HSE06": -0.03, "r²SCAN": -0.03, "PBEsol": -0.02}, "parts_of_PBEsol's_shift_eV": {"initial_state": -0.18, "final_state": 0.16}}], "with_the_defect": [{"charge": "0", "net_spin_moment_mu_B": 0, "Fermi levels at which our DFT code's HSE06 has it lowest of the charges that stayed at the defect, in eV over the valence edge of Si where that layer comes nearest, in a gap of 1.13 eV": [0.0, 1.12], "place": "0.8 Å into the Si from interface 1", "new_bonds_angstrom": {"Si85–O105": 1.63, "Si94–O290": 1.62, "Si251–O290": 1.62}, "broken_bonds_angstrom": {"Si85–Si94": 3.11, "O105–Si251": 3.32}, "atoms_with_a_hole": [{"atom": "O290", "which": "added, and now on one of the stack's own sites", "place": "1.1 Å into the amorphous SiO₂ from interface 1", "bonds_angstrom": {"Si251": 1.619, "Si94": 1.623}, "bond_angles_degrees": [124], "iao_charge": -0.92, "O 1s shift, eV": {"HSE06": -0.49, "r²SCAN": -0.5, "PBEsol": -0.48}, "parts_of_PBEsol's_shift_eV": {"initial_state": -0.24, "final_state": -0.24}}, {"atom": "Si138", "which": "6.1 Å from the defect's centre", "place": "1.7 Å into the amorphous SiO₂ from interface 2", "bonds_angstrom": {"O164": 1.6, "O289": 1.601, "O262": 1.63, "O201": 1.634}, "iao_charge": 1.8, "Si 2p shift, eV": {"HSE06": 3.34, "r²SCAN": 3.43, "PBEsol": 3.08}, "parts_of_PBEsol's_shift_eV": {"initial_state": 1.06, "final_state": 2.02}, "change_eV": {"HSE06": -0.05, "r²SCAN": -0.05, "PBEsol": -0.05}, "parts_of_PBEsol's_change_eV": {"initial_state": -0.05, "final_state": 0.0}}, {"atom": "O289", "which": "4.6 Å from the defect's centre", "place": "2.9 Å into the amorphous SiO₂ from interface 2", "bonds_angstrom": {"Si251": 1.6, "Si138": 1.601}, "bond_angles_degrees": [152], "iao_charge": -0.92, "O 1s shift, eV": {"HSE06": -0.03, "r²SCAN": -0.04, "PBEsol": -0.03}, "parts_of_PBEsol's_shift_eV": {"initial_state": -0.21, "final_state": 0.18}, "change_eV": {"HSE06": -0.01, "r²SCAN": -0.01, "PBEsol": -0.01}, "parts_of_PBEsol's_change_eV": {"initial_state": -0.03, "final_state": 0.02}}], "near_atoms_angstrom": {"O105": [0.0, 0.0, 0.0], "Si94": [1.4, -0.54, 0.56], "Si85": [-0.8, 0.98, -1.02], "O290": [0.99, -1.3, 1.93], "O97": [2.39, 0.72, 0.89], "O220": [-0.92, 0.29, 2.87], "Si77": [-2.03, -0.51, -2.34], "Si95": [-1.81, 2.57, 0.4], "Si86": [2.27, -2.01, -0.97], "Si80": [0.72, 2.22, -2.35], "Si251": [0.41, -0.55, 3.25], "O99": [-0.57, 3.52, 0.86], "O106": [-2.45, 2.1, 1.82], "Si91": [3.37, 1.88, 0.21], "Si82": [-3.33, -1.94, -0.99], "Si78": [0.71, -3.28, -2.18], "Si160": [-2.15, 1.31, 3.19], "O289": [-0.18, -1.62, 4.28], "Si138": [-0.02, -2.7, 5.45]}, "PBEsol's initial-state changes of the near atoms' lines, with no hole, eV": {"O105 1s": -0.11, "Si94 2p": 0.0, "Si85 2p": 0.44, "O97 1s": 0.02, "O220 1s": -0.01, "Si77 2p": -0.19, "Si95 2p": -0.18, "Si86 2p": -0.06, "Si80 2p": -0.1, "Si251 2p": -0.06, "O99 1s": -0.01, "O106 1s": -0.03, "Si91 2p": 0.06, "Si82 2p": 0.0, "Si78 2p": 0.06, "Si160 2p": 0.04}}, {"charge": "−2", "net_spin_moment_mu_B": 0, "Fermi levels at which our DFT code's HSE06 has it lowest of the charges that stayed at the defect, in eV over the valence edge of Si where that layer comes nearest, in a gap of 1.13 eV": [1.13, 1.13], "place": "0.8 Å into the amorphous HfO₂ from interface 2", "new_bonds_angstrom": {"Si138–O290": 1.63, "Hf140–O164": 1.97, "Hf182–O289": 2.04, "O190–Hf230": 2.44, "Hf239–O286": 2.16, "Hf245–O249": 2.55, "Si251–O290": 1.58}, "broken_bonds_angstrom": {"Si138–O164": 2.93, "Si251–O289": 3.9}, "atoms_with_a_hole": [{"atom": "O290", "which": "added, and now on one of the stack's own sites", "place": "3.1 Å into the amorphous SiO₂ from interface 2", "bonds_angstrom": {"Si251": 1.584, "Si138": 1.634}, "bond_angles_degrees": [151], "iao_charge": -0.92, "O 1s shift, eV": {"HSE06": -0.55, "r²SCAN": -0.54, "PBEsol": -0.46}, "parts_of_PBEsol's_shift_eV": {"initial_state": -0.67, "final_state": 0.21}}, {"atom": "Si138", "which": "bonded to the added O", "place": "1.7 Å into the amorphous SiO₂ from interface 2", "bonds_angstrom": {"O289": 1.601, "O201": 1.627, "O262": 1.631, "O290": 1.634}, "iao_charge": 1.78, "Si 2p shift, eV": {"HSE06": 2.65, "r²SCAN": 2.78, "PBEsol": 2.48}, "parts_of_PBEsol's_shift_eV": {"initial_state": 0.41, "final_state": 2.07}, "change_eV": {"HSE06": -0.74, "r²SCAN": -0.7, "PBEsol": -0.64}, "parts_of_PBEsol's_change_eV": {"initial_state": -0.71, "final_state": 0.07}}, {"atom": "O289", "which": "2.8 Å from the defect's centre", "place": "0.5 Å into the amorphous SiO₂ from interface 2", "bonds_angstrom": {"Si138": 1.601, "Hf182": 2.04}, "bond_angles_degrees": [124], "iao_charge": -0.89, "O 1s shift, eV": {"HSE06": -2.1, "r²SCAN": -2.08, "PBEsol": -1.97}, "parts_of_PBEsol's_shift_eV": {"initial_state": -1.43, "final_state": -0.54}, "change_eV": {"HSE06": -2.07, "r²SCAN": -2.04, "PBEsol": -1.95}, "parts_of_PBEsol's_change_eV": {"initial_state": -1.26, "final_state": -0.69}}], "near_atoms_angstrom": {"O164": [0.0, 0.0, 0.0], "Hf182": [-0.76, 1.67, 0.62], "Hf140": [-1.22, -1.02, -1.17], "O252": [0.53, -2.06, -1.27], "O286": [-2.43, 0.59, -0.14], "O125": [-1.42, 0.14, 2.23], "O289": [-0.52, 2.39, -1.27], "O201": [-0.85, 0.15, -2.71], "Si138": [0.01, 1.51, -2.5], "O277": [-1.45, -2.41, 1.22], "O262": [1.6, 1.21, -2.35], "O195": [1.06, 2.88, 1.15], "Hf208": [-3.05, -0.77, 1.35], "O163": [3.01, -1.06, -1.36], "Si269": [2.07, -2.26, -1.69], "O265": [1.28, -2.67, 1.87], "Hf230": [0.21, -3.51, 0.32], "O290": [-0.01, 2.32, -3.92]}, "PBEsol's initial-state changes of the near atoms' lines, with no hole, eV": {"O164 1s": -0.9, "Hf182 4f": -1.02, "Hf140 4f": -1.16, "O252 1s": -1.11, "O286 1s": -1.03, "O125 1s": -0.76, "O289 1s": -1.26, "O201 1s": -0.88, "Si138 2p": -0.71, "O277 1s": -0.66, "O262 1s": -0.62, "O195 1s": -0.53, "Hf208 4f": -0.74, "O163 1s": -0.5, "Si269 2p": -0.74, "O265 1s": -0.41, "Hf230 4f": -0.28}}], "agreement_of_the_functionals_on_the_changes": {"margin": 0.1, "all methods": {"on_each_atom's_sign": {"agree": 2, "disagree": 0, "too_close_to_tell": 2}, "on_each_pair's_order": {"agree": 5, "disagree": 0, "too_close_to_tell": 1}}, "r²SCAN against HSE06": {"on_each_atom's_sign": {"agree": 2, "disagree": 0, "too_close_to_tell": 2}, "on_each_pair's_order": {"agree": 5, "disagree": 0, "too_close_to_tell": 1}, "mean_difference": 0.0175, "mean_absolute_difference_as_percent_of_the_mean_size": 2.4, "mean_absolute_difference_in_changes_between_atoms_as_percent_of_their_mean_size": 2.2}, "PBEsol against HSE06": {"on_each_atom's_sign": {"agree": 2, "disagree": 0, "too_close_to_tell": 2}, "on_each_pair's_order": {"agree": 5, "disagree": 0, "too_close_to_tell": 1}, "mean_difference": 0.055, "mean_absolute_difference_as_percent_of_the_mean_size": 7.7, "mean_absolute_difference_in_changes_between_atoms_as_percent_of_their_mean_size": 6.7}}, "median minutes for one hole on 32 CPUs, with each functional starting from the last one's orbitals": {"PBEsol": 8.7, "r²SCAN": 9.5, "HSE06": 66.3}, "run_times": ["single points of the ground state in VASP, in PBEsol, then r²SCAN, then HSE06, 3 runs (289 to 290 atoms): 4,676 to 5,092 s each on 32 vCPUs (AMD EPYC).", "single points with a core hole in VASP, in PBEsol, then r²SCAN, then HSE06, 24 runs (289 to 290 atoms): 2,892 to 15,198 s each on 32 vCPUs (AMD EPYC, Intel Xeon).", "single points with a core hole and no empty bands in VASP, from PBEsol's ground state, in PBEsol, 2 runs (289 atoms): 445 to 463 s each on 32 vCPUs (AMD EPYC).", "single points with a core hole and no empty bands in VASP, from PBEsol's ground state, in PBEsol, then r²SCAN (289 atoms): 1,082 s on 32 vCPUs (AMD EPYC)."]}